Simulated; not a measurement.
{"material": "amorphous SiO₂/largely crystalline HfO₂ with an oxide layer of 75% Be and 25% Sc", "family": "dipole layers between amorphous silica and largely crystalline hafnia", "design": {"dopant": "Sc", "codopant": "Be", "share": 75}, "added_cations_1e14_per_cm2": {"Be": 5.44, "Sc": 1.81}, "method": "Learned potentials made this structure. NEP89 quenched the two films, and PET-MAD relaxed them, and then, with every mass set to 25 u, melted the middle of the stack at 5000 K, held it at 3200 K for 4.5 ps, cooled it to 1400 K in 9 ps and then to 100 K, and relaxed it. r²SCAN at 500 eV (PAW, Γ point, dipole correction) then relaxed it for up to 12 steps, towards 0.12 eV/Å. Atoms tagged 0 stayed where the potentials put them, and those tagged 2 moved as one body. The undoped stacks' and crystalline oxides' values were calculated beforehand in the DFT code, with the same PAW files. A threshold shift is the vacuum step of a blank, which is the same stack with a layer of HfO₂, less this stack's.", "check_against_measurements": "This method missed its check: for six elements, differences between mean shifts were 0.32 V off, where 0.25 was allowed and predicting no change gives 0.44. That supports a large change's direction, and not its size. The other quantities are unchecked. No measured shift was compared for Be. Measured with Sc alone, in other stacks: −0.05 V for a whole film of its oxide, with fixed charge taken out (Adachi et al., ECS Transactions 11(4), 157, 2007).", "limits": "There is no silicon channel, gate metal or fixed charge, and the layer was put at the interface by hand. The potentials have no explicit long-range electrostatics. PET-MAD's energies favour large dipoles more than r²SCAN's do, so it probably exaggerates differences between layers. The slab's free faces can set its gap. The melt's height is fixed by an assumed volume for each oxide, which the added thickness mostly repeats.", "note": "This is one small glass. Its step scatters from glass to glass by 0.6 to 1.2 V, depending on the layer, so only the mean of many is a prediction. A state's shares are as the DFT code divides it among the atoms, and another division would give other shares.", "zero_of_the_shifts": "The blank only adds HfO₂ to HfO₂, which should shift nothing, yet its vacuum step lies 0.26 ± 0.05 V from that of the stack with no layer, for an unknown cause. So the zero of these shifts is unsure by about that much, and those from the blank were mostly more negative than the measured ones.", "threshold_shift_of_all_cells_V": {"mean": 0.051, "standard_error": 0.065, "cells": 128, "mean_from_the_stack_with_no_layer": 0.316}, "r2SCAN": {"vacuum_step_hafnia_less_silica_eV": -0.681, "slab_gap_eV": 4.142, "highest_filled_state_shares": {"O": 0.94, "Si": 0.0, "Hf": 0.05, "Sc": 0.0, "Be": 0.01}, "lowest_empty_state_shares": {"O": 0.25, "Si": 0.03, "Hf": 0.06, "Sc": 0.66, "Be": 0.01}, "threshold_shift_V": -1.224, "largest_force_left_eV_per_angstrom": 0.08, "dopants": {"Be": {"effective_coordination_number": 3.31, "oxygen_bond_angstrom": 1.586, "share_of_its_oxygens_on_Si": 0.47, "share_of_its_oxygens_on_Hf": 0.53}, "Sc": {"effective_coordination_number": 3.54, "oxygen_bond_angstrom": 2.009, "share_of_its_oxygens_on_Si": 0.67, "share_of_its_oxygens_on_Hf": 0.17}}, "Si_O_Si_bridges": 42, "oxygens_on_one_Si": 12, "O_O_bonds": 0}, "structure_from_the_learned_potentials": {"cell_angstrom": [10.5, 10.5, 28.0], "elements": "O O O O O Si O Si O O O O Si O Si O Si O Si O O O O Si O Si Si Si O Si O O O Si O Si Si O Si Si O O Si O O Si O Si O O O O O O O Si Si O O O O Si O O O O O O Si O O Si O Hf O O O O Hf Hf O O Hf O O Hf O O Hf O Hf O O O O O Hf O Hf O O O O O O O Hf O O O Hf Hf Hf O O Hf O Hf Hf O O O Hf Hf Hf O O O O O O Hf Hf Hf O O Hf O O O O O O Hf Sc O Be O O O O O O Be Be Be O Sc Be Be O", "tags": "00010111010101100110000000010110111000000010110111001100010111111011110112222121121122112121222212112222122121122112121222111122211211121111121211111111111111111", "positions_angstrom": [[1.98, 3.914, 7.938], [7.871, 2.614, 8.056], [5.545, 5.747, 6.56], [6.594, 3.554, 14.826], [4.013, 0.08, 5.98], [1.203, 1.649, 11.95], [5.361, 7.931, 10.479], [0.523, 4.776, 11.731], [9.98, 6.447, 5.178], [4.182, 2.855, 11.366], [4.756, 4.007, 8.328], [6.122, 1.471, 10.624], [0.583, 4.335, 8.668], [7.141, 9.698, 9.846], [2.984, 9.804, 12.184], [0.914, 9.46, 8.918], [7.845, 2.907, 6.441], [1.311, 3.332, 12.06], [1.998, 0.055, 9.512], [8.814, 4.104, 5.92], [8.344, 1.584, 5.606], [6.611, 7.559, 8.237], [1.002, 4.284, 5.525], [5.262, 9.753, 6.596], [1.362, 9.98, 6.404], [8.335, 0.04, 6.128], [10.143, 5.045, 6.019], [8.92, 0.981, 13.379], [5.351, 8.254, 5.973], [7.828, 9.45, 15.322], [10.37, 1.206, 12.715], [2.798, 0.661, 8.232], [9.448, 4.814, 12.11], [7.451, 0.525, 10.722], [7.276, 1.833, 17.424], [9.176, 7.733, 5.817], [5.084, 4.227, 6.758], [10.095, 8.07, 7.114], [2.203, 3.553, 6.35], [0.196, 9.522, 7.469], [6.27, 3.27, 6.19], [4.989, 9.603, 8.183], [5.444, 10.464, 13.925], [9.394, 0.018, 7.383], [8.705, 1.384, 10.154], [5.574, 6.577, 11.36], [2.123, 1.965, 6.045], [1.666, 7.27, 13.56], [7.975, 0.266, 12.236], [6.833, 3.732, 12.216], [6.756, 10.362, 6.467], [8.835, 9.25, 5.199], [4.47, 9.766, 12.816], [2.159, 8.482, 12.572], [10.26, 2.956, 8.841], [2.582, 0.539, 6.632], [6.294, 7.138, 6.69], [3.028, 9.855, 10.552], [7.734, 7.048, 6.009], [2.829, 6.825, 14.576], [8.036, 4.053, 10.055], [7.898, 4.737, 11.571], [7.192, 6.208, 11.468], [1.457, 5.871, 12.52], [1.243, 1.222, 10.381], [10.331, 5.324, 7.621], [4.847, 5.291, 10.677], [0.753, 5.02, 10.133], [8.764, 2.75, 9.342], [5.225, 6.268, 15.39], [3.7, 4.014, 5.942], [5.99, 8.728, 9.199], [8.388, 2.441, 13.841], [1.744, 7.304, 21.294], [5.241, 0.621, 22.822], [10.493, 0.934, 20.995], [5.24, 3.428, 22.759], [3.668, 5.107, 17.31], [8.744, 2.054, 21.289], [4.927, 4.208, 15.542], [8.902, 0.039, 14.693], [1.741, 0.621, 22.817], [3.237, 3.243, 18.263], [4.803, 0.27, 15.338], [5.245, 8.681, 22.768], [5.244, 7.305, 21.298], [7.021, 7.373, 17.295], [5.454, 10.031, 18.74], [3.494, 9.969, 22.393], [3.427, 0.377, 17.613], [10.495, 9.971, 22.391], [4.723, 6.577, 12.738], [3.493, 0.935, 21.001], [8.744, 5.868, 22.819], [5.239, 5.867, 22.821], [6.997, 8.713, 20.816], [5.44, 0.852, 17.136], [10.493, 6.187, 20.999], [1.404, 0.792, 17.38], [3.806, 4.061, 13.994], [1.742, 5.867, 22.815], [3.493, 6.188, 20.999], [1.74, 3.428, 22.754], [6.993, 6.189, 21.006], [8.852, 10.123, 18.586], [3.487, 3.457, 20.804], [10.491, 4.717, 22.384], [4.593, 2.684, 16.754], [10.493, 8.708, 20.813], [8.918, 4.652, 18.279], [10.46, 3.35, 18.651], [3.489, 4.718, 22.385], [5.242, 2.053, 21.292], [8.729, 2.282, 19.289], [0.501, 9.507, 16.682], [6.994, 9.971, 22.397], [5.196, 2.462, 19.128], [1.742, 2.053, 21.286], [7.185, 8.904, 18.647], [1.746, 8.679, 22.763], [8.742, 3.429, 22.758], [10.488, 3.459, 20.801], [1.965, 6.386, 17.496], [5.206, 6.58, 17.419], [10.459, 8.752, 18.6], [3.489, 7.807, 17.27], [6.991, 3.462, 20.806], [6.993, 0.938, 21.008], [8.745, 8.68, 22.771], [1.723, 7.478, 19.124], [1.489, 4.721, 18.484], [6.991, 4.718, 22.39], [7.017, 3.375, 18.666], [3.513, 9.19, 18.779], [8.804, 7.563, 19.116], [8.748, 0.622, 22.818], [8.658, 6.176, 16.929], [1.682, 2.142, 19.187], [6.292, 4.843, 17.515], [5.23, 7.546, 19.202], [10.093, 1.753, 17.4], [3.502, 8.711, 20.812], [2.37, 0.76, 12.659], [8.744, 7.307, 21.299], [5.52, 3.516, 9.994], [1.556, 9.996, 18.991], [8.723, 1.18, 18.042], [6.659, 9.388, 14.165], [8.767, 8.181, 15.692], [5.786, 1.446, 13.233], [0.079, 6.994, 17.048], [2.032, 2.62, 16.817], [8.758, 4.915, 15.493], [10.379, 8.358, 15.652], [5.176, 1.787, 11.834], [6.793, 2.746, 13.48], [0.393, 7.725, 14.349], [3.537, 4.563, 12.213], [4.318, 6.705, 14.228], [8.136, 3.684, 14.9], [7.022, 9.902, 16.674]]}, "structure_after_r2SCAN": {"cell_angstrom": [10.5, 10.5, 28.0], "elements": "O O O O O Si O Si O O O O Si O Si O Si O Si O O O O Si O Si Si Si O Si O O O Si O Si Si O Si Si O O Si O O Si O Si O O O O O O O Si Si O O O O Si O O O O O O Si O O Si O Hf O O O O Hf Hf O O Hf O O Hf O O Hf O Hf O O O O O Hf O Hf O O O O O O O Hf O O O Hf Hf Hf O O Hf O Hf Hf O O O Hf Hf Hf O O O O O O Hf Hf Hf O O Hf O O O O O O Hf Sc O Be O O O O O O Be Be Be O Sc Be Be O", "tags": "00010111010101100110000000010110111000000010110111001100010111111011110112222121121122112121222212112222122121122112121222111122211211121111121211111111111111111", "positions_angstrom": [[1.98, 3.914, 7.938], [7.871, 2.614, 8.056], [5.545, 5.747, 6.56], [6.519, 3.438, 14.812], [4.013, 0.08, 5.98], [1.154, 1.595, 11.962], [5.361, 7.911, 10.472], [0.491, 4.73, 11.736], [9.98, 6.447, 5.178], [4.164, 2.827, 11.331], [4.756, 4.007, 8.328], [6.106, 1.432, 10.605], [0.583, 4.335, 8.668], [7.151, 9.682, 9.816], [2.929, 9.754, 12.161], [0.914, 9.46, 8.918], [7.845, 2.907, 6.441], [1.24, 3.272, 12.055], [1.987, 0.053, 9.509], [8.814, 4.104, 5.92], [8.344, 1.584, 5.606], [6.611, 7.559, 8.237], [1.002, 4.284, 5.525], [5.262, 9.753, 6.596], [1.362, 9.98, 6.404], [8.335, 0.04, 6.128], [10.143, 5.045, 6.019], [8.873, 0.887, 13.381], [5.351, 8.254, 5.973], [7.72, 9.336, 15.284], [10.333, 1.124, 12.734], [2.798, 0.661, 8.232], [9.421, 4.774, 12.119], [7.442, 0.503, 10.706], [7.107, 1.679, 17.387], [9.176, 7.733, 5.817], [5.084, 4.227, 6.758], [10.095, 8.07, 7.114], [2.203, 3.553, 6.35], [0.196, 9.522, 7.469], [6.27, 3.27, 6.19], [4.989, 9.603, 8.183], [5.373, 10.384, 13.868], [9.394, 0.018, 7.383], [8.693, 1.387, 10.157], [5.558, 6.553, 11.36], [2.123, 1.965, 6.045], [1.601, 7.229, 13.536], [7.95, 0.201, 12.21], [6.816, 3.677, 12.206], [6.756, 10.362, 6.467], [8.835, 9.25, 5.199], [4.427, 9.697, 12.738], [2.076, 8.448, 12.542], [10.26, 2.956, 8.841], [2.582, 0.539, 6.632], [6.294, 7.138, 6.69], [3.001, 9.828, 10.533], [7.734, 7.048, 6.009], [2.772, 6.793, 14.531], [8.03, 4.045, 10.055], [7.873, 4.706, 11.581], [7.172, 6.175, 11.49], [1.429, 5.824, 12.507], [1.214, 1.198, 10.384], [10.331, 5.324, 7.621], [4.857, 5.267, 10.658], [0.743, 4.994, 10.142], [8.762, 2.748, 9.344], [5.124, 6.139, 15.37], [3.7, 4.014, 5.942], [5.986, 8.719, 9.2], [8.333, 2.344, 13.84], [1.555, 7.14, 21.256], [5.052, 0.457, 22.783], [10.304, 0.771, 20.957], [5.051, 3.264, 22.721], [3.51, 4.947, 17.252], [8.556, 1.89, 21.25], [4.84, 4.075, 15.522], [8.818, -0.076, 14.68], [1.552, 0.458, 22.778], [3.064, 3.077, 18.173], [4.679, 0.153, 15.262], [5.056, 8.517, 22.729], [5.056, 7.141, 21.26], [6.85, 7.235, 17.278], [5.293, 9.86, 18.69], [3.306, 9.806, 22.355], [3.271, 0.199, 17.568], [10.306, 9.808, 22.353], [4.691, 6.541, 12.724], [3.304, 0.772, 20.963], [8.555, 5.705, 22.78], [5.05, 5.704, 22.783], [6.809, 8.549, 20.778], [5.273, 0.691, 17.087], [10.304, 6.024, 20.961], [1.246, 0.633, 17.333], [3.748, 4.019, 13.935], [1.553, 5.704, 22.776], [3.304, 6.024, 20.96], [1.551, 3.264, 22.716], [6.804, 6.025, 20.968], [8.689, 9.966, 18.542], [3.298, 3.294, 20.766], [10.302, 4.553, 22.345], [4.462, 2.53, 16.689], [10.304, 8.544, 20.775], [8.721, 4.495, 18.278], [10.265, 3.194, 18.639], [3.3, 4.554, 22.347], [5.053, 1.89, 21.254], [8.54, 2.106, 19.251], [0.335, 9.348, 16.649], [6.806, 9.807, 22.359], [5.011, 2.302, 19.078], [1.553, 1.889, 21.247], [7.026, 8.766, 18.612], [1.558, 8.515, 22.724], [8.553, 3.266, 22.719], [10.299, 3.295, 20.762], [1.796, 6.221, 17.451], [5.039, 6.436, 17.391], [10.301, 8.598, 18.57], [3.315, 7.65, 17.232], [6.802, 3.298, 20.768], [6.805, 0.775, 20.969], [8.556, 8.516, 22.732], [1.549, 7.298, 19.085], [1.303, 4.531, 18.374], [6.803, 4.555, 22.352], [6.833, 3.213, 18.632], [3.348, 9.018, 18.744], [8.642, 7.398, 19.069], [8.559, 0.458, 22.78], [8.498, 6.036, 16.944], [1.504, 1.995, 19.122], [6.122, 4.691, 17.478], [5.025, 7.381, 19.173], [9.929, 1.606, 17.376], [3.313, 8.548, 20.773], [2.333, 0.711, 12.656], [8.556, 7.144, 21.261], [5.524, 3.483, 9.992], [1.387, 9.836, 18.96], [8.554, 1.031, 18.0], [6.584, 9.308, 14.097], [8.622, 8.041, 15.643], [5.73, 1.373, 13.196], [-0.083, 6.84, 17.006], [1.918, 2.412, 16.711], [8.686, 4.773, 15.513], [10.232, 8.206, 15.623], [5.139, 1.744, 11.8], [6.742, 2.666, 13.457], [0.304, 7.638, 14.312], [3.513, 4.547, 12.171], [4.255, 6.619, 14.21], [8.061, 3.551, 14.92], [6.883, 9.761, 16.621]]}, "run_times": ["melt and quench of 2 cells with the learned potential PET-MAD, 64 runs (161 atoms): 1,920 to 4,810 s each on 4 vCPUs (AMD EPYC, Intel Xeon).", "r²SCAN relaxation, 128 runs (161 atoms): 111 to 1,269 s each on 16 vCPUs (AMD EPYC, Intel Xeon).", "HSE06 single point, 4 runs (161 atoms): 605 to 812 s each on 16 vCPUs (AMD EPYC, Intel Xeon)."]}